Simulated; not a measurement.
{"subject": "Diffusion of one Ag adatom on bare NiSi(010), in the setting Pnma, whose b is the shortest axis", "series": ["Adatoms on bare NiSi(010), in the setting Pnma, whose b is the shortest axis, in which the adatom changes", "Ag adatoms on bare faces of compounds and semiconductors, in which the substrate changes"], "substrate": "The cell has Ni₄₀Si₄₀ and one adatom, in 10.18 × 11.09 Å at 90°, and is 22.1 Å high. The slab was cut from the bulk crystal, with 5 atomic layers. The lowest 2 are held at the bulk's places. Its lattice constants are r²SCAN+rVV10's. This five-layer slab takes a (1×2) distortion of up to 0.5 Å, which is calculated and not a measured one, and an adsorbate can change it. So a structure in which the slab's atoms have moved far can count some of that gain as binding. The clean slab was relaxed in each semilocal method, also from one random shake, which found nothing lower by over 0.02 eV.", "method": {"r²SCAN+rVV10": "Plane-wave PAW in the DFT code, with a cutoff of 510 eV (the middle of a smooth one), 3 × 3 k-points centred on Γ, Gaussian smearing of 0.15 eV extrapolated to zero, and a dipole correction. Sites and saddles were run without spin, unless a test of each found a lower magnetic state. Each site and saddle is converged to 0.03 eV/Å on DFT's own forces, and each saddle's DFT curvature along its path is negative or nearly zero, unless a doubt says otherwise. Forces had an SCF tolerance of 1e-6 eV an atom, which is looser than the default. Each energy had the default, and the program's search for lower electronic states.", "rev-vdW-DF2": "Converged in the same way in the same cell, with a cutoff of 420 eV. Its points began at r²SCAN+rVV10's, and it had no search of its own for other sites or paths.", "RPBE": "Converged in the same way in the same cell, with a cutoff of 420 eV. Its points began at r²SCAN+rVV10's, and it had no search of its own for other sites or paths.", "search": "The learned potential PET-OMat-S v1.0.0 and then PET-MAD-S v1.6.0, corrected to this case's 60 r²SCAN+rVV10 points, proposed the structures. From 25 unlike places it found 5 sites and traced 12 paths between sites. Exchange with the surface's atoms isn't covered. Every energy here is DFT's, but which sites a saddle joins, and the stability of each point in other directions, rest on that corrected potential.", "left_out": "The energies have no zero-point or thermal part, and no spin–orbit coupling. The cell is neutral, and the surface has no defects but those named."}, "known_errors": ["Against 87 measured barriers on flat faces, mostly of metals, r²SCAN+rVV10's median error is 26% (0.08 eV), more often too high than too low, which misses our mark of 20%. Between cases that share an adatom or a substrate and differ by over 0.1 eV, it has the right order in 169 of 186 pairs, with a mean error of 47% of the mean difference. The measurements have errors too, and those of different laboratories sometimes differ severalfold. Only 9 of them aren't on metals (Ge(001), Si(001), TiO2(110), graphene), and there the median error is 31% (0.09 eV), or 26% in PBEsol.", "Against 26 measured adsorption energies of metal atoms, nearly all on metals, r²SCAN+rVV10's median error is 26% (0.53 eV; always guessing the measured median gives 15%), and it binds too strongly in 21. That misses our mark of 10%.", "A harder search from other starts, begun on another potential, was made for 19 random cases of this sort (4 slower ones, on the less symmetric faces above all, had not ended, and may do worse). It changed 1 of 18 barriers by over 0.03 eV (+0.12 eV), and 3 more had a value in only one of the searches. Rearranged structures are only met by chance, and it met one over 0.1 eV below the usual search's lowest in 4 of those cases. In one its lowest site was 0.1 eV (3%) lower.", "Thicker or wider slabs of this sort weren't tried with an adatom."], "meanings": "An adsorption energy is from the clean slab and the free atom, and is negative where the atom binds. A barrier for hopping is the highest saddle on the lowest route that was found from the adatom's lowest site to a copy of it, less that site's energy. A structure counts as rearranged, and not as a site, if an atom of the slab has left its place, or if the adatom lies over 2 Å below where it would touch the slab from above (by covalent radii).", "energies_eV": {"barrier for hopping, in the easiest direction": {"r²SCAN+rVV10": 0.267, "rev-vdW-DF2": 0.23, "RPBE": 0.135}, "barrier for hopping, in any other direction": {"r²SCAN+rVV10": 0.757, "rev-vdW-DF2": 0.674, "RPBE": 0.597}, "adsorption energy": {"r²SCAN+rVV10": -3.114, "rev-vdW-DF2": -2.784, "RPBE": -2.174}}, "agreement_between_methods": ["The barrier for hopping spans 0.132 eV among these 3 methods, or 63% of their mean size.", "The adsorption energy spans 0.940 eV among these 3 methods, or 35% of their mean size.", "They agree on the sign of each energy that more than one of them gives."], "rates_per_second": {"about": "At 25, 100, 250 and 400 °C, for crossing one copy of that saddle from the site that its barrier counts from, by transition-state theory with no tunnelling or recrossing. Every method takes r²SCAN+rVV10's prefactors, which treat the adatom alone, on a held slab, as a quantum harmonic oscillator. The prefactors haven't been checked against measurements, and an error of 0.1 eV in a barrier changes a rate 49-fold at 25 °C and 5.6-fold at 400 °C.", "hopping, in the easiest direction": {"prefactor": "1.9e12, 1.9e12, 1.9e12, 1.9e12 (from vibrations of 2.4, 2.7 and 3.4 THz at the site, and 3.3 and 3.4 THz across the saddle)", "note": "The barrier is under 3 kT from 250 °C in RPBE. The motion is then no longer by separate hops, and the rate is only a scale.", "r²SCAN+rVV10": "5.9e7, 4.8e8, 5.2e9, 1.9e10", "rev-vdW-DF2": "2.5e8, 1.5e9, 1.2e10, 3.7e10", "RPBE": "1.0e10, 2.9e10, 9.7e10, 1.9e11", "fastest_over_slowest": "1.7e2, 61, 19, 9.7"}, "hopping, in any other direction": {"prefactor": "2.4e12, 2.4e12, 2.4e12, 2.4e12 (from vibrations of 2.4, 2.7 and 3.4 THz at the site, and 2.3 and 4.0 THz across the saddle)", "r²SCAN+rVV10": "3.8e-1, 1.4e2, 1.2e5, 5.1e6", "rev-vdW-DF2": "9.6e0, 1.9e3, 7.6e5, 2.1e7", "RPBE": "1.9e2, 2.1e4, 4.2e6, 8.0e7", "fastest_over_slowest": "5.1e2, 1.4e2, 35, 16"}}, "routes_in_r²SCAN+rVV10": {"barrier for hopping, in the easiest direction": "On the corrected potential the route has 2 moves, of 3.0 and 3.0 Å, and advances by (5.1, 0.0) Å.", "barrier for hopping, in any other direction": "On the corrected potential the route has 6 moves, of 3.0, 3.1, 2.4, 3.0, 2.4 and 3.1 Å, and advances by (-5.1, -11.1) Å."}, "sites_and_saddles_in_r²SCAN+rVV10": {"lowest site": {"nearest_neighbours_A": "1 Si at 2.46, 1 Si at 2.53, 1 Ni at 2.60, 1 Ni at 2.93, 1 Si at 2.93", "height_over_the_clean_slab's_outermost_atom_A": 1.16, "most_displaced_atom_of_the_slab": "Si, by 0.13 Å", "adatom's_Bader_charge_e": -0.06, "adatom's_Hirshfeld_moment_muB": 0.0, "change_in_the_work_function_eV": -0.04, "atoms_around_the_adatom_A": "Ag 0.00 0.00 0.00; Si 0.28 -2.21 -1.04; Si -2.25 0.49 -1.05; Ni 1.12 2.01 -1.22; Ni 1.22 -0.50 -2.61; Si -0.42 1.14 -2.67; Si 2.80 0.56 -1.12; Ni -1.29 -1.10 -2.63; Ni -1.36 2.71 -1.21; Ni -1.43 -3.63 -1.17"}, "saddle of the hop in the easiest direction": {"energy_over_the_lowest_site_eV": 0.267, "nearest_neighbours_A": "1 Si at 2.43, 1 Si at 2.44", "height_over_the_clean_slab's_outermost_atom_A": 1.66, "most_displaced_atom_of_the_slab": "Si, by 0.14 Å", "adatom's_Bader_charge_e": -0.1, "adatom's_Hirshfeld_moment_muB": 0.0, "change_in_the_work_function_eV": -0.21, "adatom's_rough_share_of_the_motion_along_the_path": 0.98, "atoms_around_the_adatom_A": "Ag 0.00 0.00 0.00; Si 1.14 1.46 -1.58; Si -1.45 -1.23 -1.53; Ni -0.47 0.40 -3.15; Ni -0.59 2.88 -1.66; Si 0.37 -1.81 -3.13; Ni 1.91 -2.65 -1.72; Ni 2.04 -0.19 -3.08; Ni -0.58 -3.45 -1.74; Si 3.63 -1.25 -1.69"}, "saddle of the hop in another direction": {"energy_over_the_lowest_site_eV": 0.757, "nearest_neighbours_A": "1 Ni at 2.51, 1 Ni at 2.52, 1 Si at 2.79", "height_over_the_clean_slab's_outermost_atom_A": 2.0, "most_displaced_atom_of_the_slab": "Ni, by 0.08 Å", "adatom's_Bader_charge_e": 0.12, "adatom's_Hirshfeld_moment_muB": 0.0, "change_in_the_work_function_eV": -0.49, "adatom's_rough_share_of_the_motion_along_the_path": 0.89, "atoms_around_the_adatom_A": "Ag 0.00 0.00 0.00; Ni 1.35 0.24 -2.10; Ni -1.32 -0.59 -2.07; Si 0.42 -1.96 -1.95; Si -2.03 1.65 -2.01; Si 0.58 2.80 -2.01; Si -0.26 0.43 -3.71; Si 3.16 1.67 -2.03"}}, "clean_surface": {"work_function_eV": {"r²SCAN+rVV10": 4.83, "rev-vdW-DF2": 4.97, "RPBE": 4.65}, "top_layer's_d_band_centre_from_the_Fermi_level_eV": {"r²SCAN+rVV10": {"Ni": -1.93}}}, "free_atom": {"moment_muB": {"r²SCAN+rVV10": 1.0, "rev-vdW-DF2": 1.0, "RPBE": 1.0}}, "run_times": ["r²SCAN+rVV10 relaxation of a clean slab (80 atoms): 416 s on 16 vCPUs (AMD EPYC).", "search for sites and paths on the learned potential PET-OMat-S v1.0.0 (81 atoms): 388 s on 8 vCPUs (Intel Xeon).", "r²SCAN+rVV10 single points that steer the search in the DFT code, 12 runs (81 atoms): 63 to 379 s each on 16 vCPUs (AMD EPYC, Intel Xeon, Intel Xeon 6975P-C, Intel Xeon Platinum 8488C).", "search for sites and paths on the learned potential PET-MAD-S v1.6.0, corrected to the DFT points so far, 4 runs (81 atoms): 423 to 1,336 s each on 8 vCPUs (AMD EPYC, Intel Xeon).", "search for sites and paths on the learned potential PET-MAD-S v1.6.0, corrected to the DFT points so far (81 atoms): 652 s on 16 vCPUs (AMD EPYC).", "r²SCAN+rVV10 points that settle a minimum, and its search for lower states, in the DFT code, 2 runs (81 atoms): 1,417 to 1,423 s each on 16 vCPUs (Intel Xeon, Intel Xeon Platinum 8259CL).", "r²SCAN+rVV10 points that settle a saddle, and its search for lower states, in the DFT code, 6 runs (81 atoms): 481 to 1,248 s each on 16 vCPUs (AMD EPYC, Intel Xeon, Intel Xeon 6975P-C, Intel Xeon Platinum 8488C).", "r²SCAN+rVV10 single point of a clean slab, with the search for lower states, in the DFT code (80 atoms): 361 s on 16 vCPUs (AMD EPYC).", "r²SCAN+rVV10 states of a free atom in the DFT code (1 atoms): 31 s on 8 vCPUs (AMD EPYC).", "r²SCAN+rVV10 single points for the adatom's vibrations in the DFT code, 3 runs (81 atoms): 236 to 487 s each on 16 vCPUs (AMD EPYC, AMD EPYC 9755).", "rev-vdW-DF2 relaxation of a clean slab, 2 runs (80 atoms): 69 to 359 s each on 16 vCPUs (AMD EPYC).", "rev-vdW-DF2 single point of a clean slab, with the search for lower states, in the DFT code (80 atoms): 268 s on 16 vCPUs (AMD EPYC).", "rev-vdW-DF2 states of a free atom in the DFT code (1 atoms): 23 s on 8 vCPUs (AMD EPYC).", "rev-vdW-DF2 points that settle a minimum, and its search for lower states, in the DFT code, 2 runs (81 atoms): 251 to 326 s each on 16 vCPUs (AMD EPYC, Intel Xeon 6975P-C).", "rev-vdW-DF2 points that settle a saddle, and its search for lower states, in the DFT code, 3 runs (81 atoms): 447 to 718 s each on 16 vCPUs (Intel Xeon).", "RPBE relaxation of a clean slab, 2 runs (80 atoms): 72 to 284 s each on 16 vCPUs (AMD EPYC).", "RPBE single point of a clean slab, with the search for lower states, in the DFT code (80 atoms): 242 s on 16 vCPUs (AMD EPYC).", "RPBE states of a free atom in the DFT code (1 atoms): 10 s on 8 vCPUs (AMD EPYC).", "RPBE points that settle a minimum, and its search for lower states, in the DFT code, 2 runs (81 atoms): 181 to 213 s each on 16 vCPUs (AMD EPYC).", "RPBE points that settle a saddle, and its search for lower states, in the DFT code, 3 runs (81 atoms): 290 to 532 s each on 16 vCPUs (AMD EPYC, Intel Xeon)."]}